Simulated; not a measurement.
{"formula": "Ca3Al2P4", "space_group": "C2/c", "property": "point defect", "of": {"defect": "Ni on Al's site"}, "method": {"name": "r²SCAN supercell at one k-point, searched from several starting structures in PBEsol, corrected for its size, and set against HSE06's band edges", "program": "VASP 6.6.1, with our DFT code for the band edges and the permittivity, and pydefect 0.10.1 for the correction", "known_error": "Twenty-nine levels of Ti to Cu, nearly all in tetrahedral semiconductors, were 0.2 eV from measured ones on average, but both in gaps of over 3.5 eV were 0.8 too high; formation energies were 0.5 eV off for Schottky and Frenkel pairs, nearly all in halides, and a like calculation of neutral oxygen vacancies was 0.8 eV off."}, "notes": ["Charges from +3 to −3 were calculated, in a supercell of 54 atoms whose images lie 9.8 Å apart. There, at one mean-value k-point, away from Γ, VASP relaxed 34 defect structures with PBEsol, and then, with r²SCAN, the best at each charge that the defect held. A relaxation stops, often at its first step in the second functional, once it is predicted to gain under 4 meV more in the first or 8 meV in the second, and that gain is counted. One that runs out of steps may have up to 50 meV left. The size correction (after Kumagai and Oba) uses a static permittivity of 14 to 22 by axis.", "The remaining notes are on the crystal's structure and ground state.", "The gap in r²SCAN is typically 20 to 30% too narrow, by our tests."], "caution": "Some of these results are doubtful; see the notes after them.", "structure": {"cell": {"a": 12.631, "b": 9.821, "c": 6.46, "beta": 90.39}, "sites": [["Ca", "4e", 0, 0.0986, 0.25], ["Ca", "8f", 0.1206, 0.3708, 0.972], ["Al", "8f", 0.2037, 0.124, 0.5892], ["P", "8f", 0.1136, 0.3281, 0.4765], ["P", "8f", 0.1558, 0.0859, 0.9359]], "relaxed_in": "r²SCAN", "starting_structure": "a calculated one from the Materials Project"}, "values": {"host_band_gap_eV": 1.93, "stable_charges": [1, 0, -1, -2, -3], "transition_levels": [{"charges": "+1/0", "above_valence_band_eV": 0.26, "below_conduction_band_eV": 1.67}, {"charges": "0/-1", "above_valence_band_eV": 0.51, "below_conduction_band_eV": 1.42}, {"charges": "-1/-2", "above_valence_band_eV": 1.22, "below_conduction_band_eV": 0.71}, {"charges": "-2/-3", "above_valence_band_eV": 1.85, "below_conduction_band_eV": 0.08}], "formation_energy_with_fermi_level_at_valence_band_top_eV": {"+3": 2.12, "+2": 1.61, "+1": 1.41, "0": 1.67, "-1": 2.18, "-2": 3.4, "-3": 5.25}, "formation_energy_with_fermi_level_in_mid_gap_eV": 1.21, "growth_for_these_energies": {"favours_the_defect": "most", "chemical_potentials_from_elements_at_0_K_eV": {"Ni": -0.75, "Al": -1.24}, "in_equilibrium_with": ["solid CaP from the Materials Project", "solid CaNi₂P₂ from the Materials Project"]}, "unpaired_electrons": {"+1": 2, "0": null, "-1": 2, "-2": 1, "-3": 0}, "capture_of_a_carrier": {"charge_before": -2, "captures": "hole", "zero_phonon_line_eV": 1.22, "relaxation_energy_eV": 0.26, "mean_phonon_energy_meV": 28, "huang_rhys_factor": 9.3, "classical_barrier_to_nonradiative_capture_eV": 0.89, "emission_peak_if_radiative_eV": 0.96, "emission_width_at_300_K_eV": 0.29}}, "ground_state": {"method": "r²SCAN", "program": "our DFT code", "energy_above_hull_meV_per_atom": 0, "magnetic_order": "none"}, "notes_on_the_results": {"notes": ["Aligned by the mean electrostatic potential, HSE06's valence-band top lies 0.26 eV below r²SCAN's, and its conduction-band bottom 0.11 eV above r²SCAN's, whose gap is 1.56 eV with the supercell's settings. Unless it is said below, a deep level stays put while those edges move, so its depth changes by that edge's shift.", "At a charge of −1, with two unpaired electrons and 74% of the atoms' spin on one Ni, it has 4 P at 2.32 to 2.42 Å and 1 Al at 2.81 Å, where Al had 4 P at 2.35 to 2.41 Å and 1 Al at 2.97 Å. At a charge of −2, with one unpaired electron and 82% of the atoms' spin on one Ni, it has 4 P at 2.33 to 2.48 Å and 1 Al at 2.75 Å, where Al had 4 P at 2.35 to 2.41 Å. At a charge of 0, with three unpaired electrons and 60% of the atoms' spin on one Ni, it has 4 P at 2.27 to 2.37 Å, where Al had 4 P at 2.35 to 2.41 Å. At a charge of +1, with two unpaired electrons and 62% of the atoms' spin on one Ni, it has 4 P at 2.22 to 2.31 Å, where Al had 4 P at 2.35 to 2.41 Å. At a charge of −3, it has 4 P at 2.36 to 2.48 Å and 1 Al at 2.59 Å, where Al had 4 P at 2.35 to 2.41 Å.", "At a charge of −2 the defect can capture a hole from the valence-band top, which frees 1.22 eV. The atoms then move, by 1.6 amu^½ Å in mass-weighted distance, and give 0.26 eV to phonons, so the emission peaks at 0.96 eV. Of that relaxation, 0.11 eV is the correction for the cell's size, mostly for the ions' polarisation beyond it. The motion and its forces are only those within the cell. By the forces that set off that motion, the phonons' mean energy is 28 meV, and so the Huang–Rhys factor is 9.3. That makes the band 0.20 eV wide at half its height in the cold, and 0.29 eV at 300 K. The two states' parabolas cross 0.89 eV up, which is the classical barrier to capture without light. Any error in HSE06's gap passes into these energies. Stiff modes rule the phonons' mean energy, so the Huang–Rhys factor is a lower bound. This isn't the light of a transition within Ni's own d or f shells, which wasn't calculated. In our tests in GaN, this method's emission peaks were 0.15 to 0.9 eV too low.", "Where Ni has a partly filled d or f shell, its levels are less sure, since r²SCAN misplaces such a shell. The spin isn't settled, since with one unpaired electron the charge of 0 lies only about 0.01 eV higher than with three. That near the conduction-band bottom, and at so high a charge, (−2/−3) may not lie in the gap at all, given the error of the correction for the cell's size.", "With the Fermi level less than 0.23 eV below the conduction-band bottom its energy is below zero, so it would form until it had pushed the Fermi level back.", "The level (−2/−3) lies inside r²SCAN's own conduction band, and would leave the gap if it moved with that edge to HSE06's. Only the nearest neighbours are listed, so longer bonds may be left out."]}, "run_times": {"this_property": ["Our DFT code, r²SCAN single point (18 atoms, 24 k-points): 9 s on 4 vCPUs (Intel Xeon Platinum 8375C).", "Our DFT code, HSE06 single point with band energies (18 atoms, 36 k-points, bands at 1 k-point): 3.3 min on 16 vCPUs (AMD EPYC).", "Our DFT code, r²SCAN single point with band energies (18 atoms, 50 k-points, bands at 4 k-points): 17 s on 4 vCPUs (Intel Xeon 6975P-C).", "Our DFT code, r²SCAN DFPT Γ-point phonons, permittivity and Born charges with their ground state (18 atoms, 48 k-points, further k-points of its own for the field's response): 5.5 min on 4 vCPUs (Intel Xeon 6975P-C).", "pydefect, finite-size charge corrections, 42 runs: 2 to 4 s each on 4 vCPUs (AMD EPYC), summing to 2.0 min.", "Its runs, timed or not, include those on the perfect crystal, and any on an element, but not those behind its hull of competing phases."]}}